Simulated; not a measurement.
{"formula": "Y4SnGe2", "space_group": "I-42d", "property": "band gap", "method": {"name": "HSE06, without phonons or spin–orbit coupling, but for the values that name the coupling", "program": "dft", "known_error": "In our tests HSE06 closed several narrow gaps, of up to 0.3 eV, and an optical one of 0.75 eV. A zero can also be false where the real crystal has a lower symmetry."}, "values": {"band_gap_eV": 0.0, "band_gap_with_spin_orbit_eV": 0.0}, "structure": {"cell": {"a": 9.043, "c": 8.935}, "sites": [["Y", "16e", 0.0664, 0.1786, 0.3147], ["Sn", "4a", 0, 0, 0], ["Ge", "8d", 0.3731, 0.25, 0.125]], "relaxed_in": "r²SCAN", "starting_structure": "a calculated one from the Alexandria database"}, "ground_state": {"method": "r²SCAN", "program": "dft", "energy_above_hull_meV_per_atom": 21, "band_gap_eV": 0.0, "band_gap_with_spin_orbit_eV": 0.0, "magnetic_order": "none"}, "notes_on_the_results": {"notes": ["The valence and conduction bands overlap, by at least 0.35 eV.", "When HSE06 is made self-consistent with spin–orbit coupling, any gap is still under 0.05 eV."]}, "run_times": {"this_property": ["HSE06 single point with band energies (14 atoms, 45 k-points, bands at 8 k-points): 39 s on 16 vCPUs (AMD EPYC).", "HSE06+SOC single point with band energies (14 atoms, 45 k-points, bands at 1 k-point): 2.9 min on 32 vCPUs (AMD EPYC).", "Together these used 1.7 vCPU-hours."]}}